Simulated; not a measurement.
{"property": "formation energy and charge levels of a defect in a 2D semiconductor or insulator", "host": "monolayer PtS₂ (1T)", "formula": "PtS2", "defect": "the atoms of NH on a site of S", "symbol": "NH_S", "series": ["Groups on a site of S, in monolayer PtS₂, with what is put in changing", "Monolayers with NH on the site of an anion, with the host changing"], "method": "Plane-wave PAW DFT in our DFT code, on a free-standing monolayer that repeats only in its plane, with no symmetry and no vibrations. r²SCAN+rVV10 made 70 rough relaxations in a cell of 36 sites at one k-point, from different sites, remade bonds, random moves and net spins, and from the lowest neutral shapes among 120 relaxations in a learned potential. The search had no starts from the learned potential PET-MAD. In 3,051 other cases its starts gave a neutral form over 0.1 eV (4% of a typical gap) below the other first starts' in 1.0%, and such a form of another defect in 2.4%. That test covered only neutral states. r²SCAN+rVV10 relaxed the lowest few at each charge in the main cell of 75 sites at Γ, and HSE06, which has no dispersion here, relaxed the lowest few of those, and each charge's shape at the next. r²SCAN+rVV10 also tried HSE06's lowest. rev-vdW-DF2 relaxed only r²SCAN+rVV10's lowest, or failing that HSE06's. Each of these three functionals has its own lattice, which is held. Forces were brought under 0.025 eV/Å. The charges from −2 to +2 were tried. The screened hybrid is a single point on HSE06's structure. It is r²SCAN with a share of exact exchange that follows the sheet's calculated screening, from 7% at short range to 100% at long range. Spin–orbit coupling is only in the values that name it, which are single points with any moment along the normal. Each listed charge's lowest state in the main cell was tested by our DFT code's search for lower electronic states. A charged cell is corrected to a lone defect by our own form of the dielectric-slab correction (after Komsa and others, Phys. Rev. X 4, 031044), with r²SCAN+rVV10's static polarisabilities and the far atoms' potentials.", "lab_check_and_known_error": "This kind missed its lab check for levels, sites and ionisation energies, and passed it for the type of doping. The levels were measured by tunnelling in Mo and W dichalcogenides on substrates, while these sheets are free, and are themselves uncertain by 0.1 to 0.35 eV. With spin–orbit shifts added, HSE06's one-electron levels missed 21 measured depths by 0.30 eV on average (14% of the gap, against a mark of 10%), mostly by being shallower, and ordered 87% of clearly different pairs rightly. Its charge transition levels missed 12 by 0.29 eV (15%), the screened hybrid's by 0.27 (14%), and both ordered only 55% rightly. HSE06 had the measured type of doping in 24 of 26 cases, and the site, shape or spin in 10 of 14, some of them measured on thicker crystals, and two hosts' ionisation energies missed by 3% on average. Before doubtful measurements were set aside those were 25 of 29, 10 of 15 and, for three hosts, 6%. No formation energy was checked against a measurement. In r²SCAN+rVV10, and mostly in Mo and W dichalcogenides, a cell about twice as large moved formation energies and levels by 0.02 eV on average (under 1% of the mean energy or gap), though a shallow carrier's can move by 0.2. In that functional VASP repeated 49 formation energies to 0.02 eV on average (0.7% of their mean size), and 99 levels to under 0.01 eV (0.3% of the gap). In 59 cases from across this kind, a search with three times the starts found an HSE06 state that was over 0.1 eV lower (4% of a typical gap) at 10 of 195 charges, by up to 0.85 eV, though at none in a Mo or W dichalcogenide.", "definitions": "A defect counts as named while its guests stay near their sites and no other atom leaves its own by most of a bond. Other defects of the same atoms, such as swaps, weren't searched in full. Charge transition levels are thermodynamic, between the lowest shapes and spins found at each charge, and include the weakly screened energy of charging a sheet in vacuum. Of the band gaps, only the screened hybrid's and G₀W₀'s have that energy too, so a level just beyond another method's edge (a negative depth) can be inside a free sheet's gap. The screened hybrid's depths can be a few tenths of an eV too large, as its gap is mostly wider than G₀W₀'s and lacks spin–orbit coupling. A substrate or a dielectric would narrow the gap, and make donors and acceptors shallower. A carrier spreads over the cell if its mean weight on the outer half of the atoms is over 60% of that on all. A charge that is only such a carrier isn't counted, and a method that doesn't hold a charge has no value for its levels. A defect that is positive at mid-gap acts as a donor, and one that is negative as an acceptor, while a neutral one may still be a deep trap. There two charges are given where a level lies within 0.1 eV, and a neutral defect's spread carrier counts as given up. The screening length is 2π times the in-plane polarisability. One-electron levels are Kohn–Sham eigenvalues above that method's valence band, aligned by the far atoms with no charge correction. They're among the ten bands on either side of the last filled one, less those that spread over the cell. Without spin or spin–orbit coupling each holds two electrons. HSE06's solid reservoirs have r²SCAN+rVV10's cells, which are scaled to its own minimum unless they hold layers, chains or molecules. In a limit that is rich in one of the host's elements, the monolayer sets the other's, and no further compound is considered. A method in which the monolayer is unstable against its elements has no such limits. Heights count from the bent sheet, and nearest atoms are in Å from the defect's middle, with z along the normal. Moments are Hirshfeld's. A small v is a vacancy.", "notes": ["HSE06 suits metals poorly, so its formation energies that rest on metallic Pt are less sure, though the levels don't rest on that. In HSE06, r²SCAN+rVV10 and rev-vdW-DF2 that metal has a cohesion of about 4.9, 6.1 and 5.9 eV an atom.", "In r²SCAN+rVV10 the level to the charge +2 lies well inside the valence band, and isn't listed.", "At the charge +1, r²SCAN+rVV10 didn't hold a further hole at the defect.", "At the charge -1, HSE06 didn't hold a further electron at the defect.", "At the charge -2, HSE06 didn't hold a further electron at the defect."], "host_values": {"lattice_constants_Å": {"HSE06": [3.525], "r²SCAN+rVV10": [3.524], "rev-vdW-DF2": [3.551]}, "bonds_in_HSE06_Å": {"Pt–S": [2.38]}, "band_gap_eV": {"HSE06": 2.69, "screened hybrid": 3.16, "r²SCAN+rVV10": 2.06, "rev-vdW-DF2": 1.76, "r²SCAN+rVV10 with spin–orbit coupling": 2.02, "G₀W₀ from r²SCAN, on HSE06's structure": 3.03}, "valence_band_from_the_vacuum_eV": {"HSE06": -7.02, "screened hybrid": -7.26, "r²SCAN+rVV10": -6.68, "rev-vdW-DF2": -6.56, "r²SCAN+rVV10 with spin–orbit coupling": -6.6}, "static_screening_length_in_r²SCAN+rVV10_Å": 37.1, "carriers_trapped_by_the_perfect_sheet": {"about": "In the same cells and methods, the sheet with no defect was searched for a pair of holes or of electrons that traps itself, from joined atoms and broken bonds, and in HSE06 for a single carrier, from a few distortions. A positive depth means that they are lower trapped than in the band, and a negative one that the state is metastable. No barrier to trapping was calculated, and none of this was checked against a measurement.", "states": [{"carriers": "an electron", "structure_in_HSE06": "No bond is made or broken. The largest moment is 0.37 μB, on Pt.", "transition": "(0/-1)", "below_the_conduction_band_eV": {"HSE06": -0.29, "screened hybrid": 0.0}}, {"carriers": "a hole", "structure_in_HSE06": "No bond is made or broken. The largest moment is 0.27 μB, on S.", "transition": "(+1/0)", "above_the_valence_band_eV": {"HSE06": -0.38}}]}, "formation_energy_eV_per_formula_unit": {"HSE06": -1.43, "r²SCAN+rVV10": -1.1, "rev-vdW-DF2": -0.99}}, "formation_energy_when_neutral_eV": {"from N₂ gas, H₂ gas and α-S": {"HSE06": 1.18, "r²SCAN+rVV10": 0.97, "rev-vdW-DF2": 1.0}, "on the two limits": "They are lower bounds, since a guest's own compounds with the host's elements may form first, which can raise them by several eV.", "Pt-rich, with N from N₂ gas and H from H₂ gas": {"HSE06": 0.46, "r²SCAN+rVV10": 0.42, "rev-vdW-DF2": 0.5}, "S-rich, with N from N₂ gas and H from H₂ gas": {"HSE06": 1.18, "r²SCAN+rVV10": 0.97, "rev-vdW-DF2": 1.0}}, "charge_with_the_Fermi_level_at_mid_gap": {"HSE06": "0", "screened hybrid": "0", "r²SCAN+rVV10": "0", "rev-vdW-DF2": "0"}, "charges_stable_within_the_gap": {"HSE06": [0], "screened hybrid": [0]}, "charge_transition_levels": [], "agreement_of_the_methods": "HSE06, r²SCAN+rVV10 and rev-vdW-DF2 agree on the sign of the formation energy from the elements, and span 0.21 eV, or 18% of the largest. HSE06, screened hybrid, r²SCAN+rVV10 and rev-vdW-DF2 agree on its charge at mid-gap.", "states": [{"charge": 0, "method": "HSE06", "net_spin_μB": 0, "structure": "One N lies 0.46 Å inwards from a site of S, with 1 H at 1.02 Å and 3 Pt at 2.12 Å. One H lies 0.55 Å outwards from a site of S, with 1 N at 1.02 Å.", "Bader_charges_e": ["N -0.96", "H +0.38"], "one_electron_levels_in_the_gap_eV": {"HSE06": [], "r²SCAN+rVV10 with spin–orbit coupling": []}, "nearest_atoms": ["N 0.00 0.00 0.68", "H 0.00 0.00 1.70", "Pt 0.00 -1.96 -0.13", "Pt -1.70 0.98 -0.13", "Pt 1.70 0.98 -0.13", "S 1.79 -1.03 -1.37", "S 0.00 2.06 -1.37", "S -1.79 -1.03 -1.37", "S -1.72 2.99 1.15", "S 1.73 -2.98 1.15", "S 3.45 -0.01 1.15", "S 1.72 2.99 1.15", "S -1.73 -2.98 1.15", "S -3.45 -0.01 1.15"]}], "lowest_neutral_shapes_of_the_search": [{"method": "r²SCAN+rVV10, roughly, in the small cell", "above_the_lowest_eV": 0.0, "net_spin_μB": 0, "structure": "One N lies 0.45 Å inwards from a site of S, with 1 H at 1.02 Å and 3 Pt at 2.14 Å. One H lies 0.57 Å outwards from a site of S, with 1 N at 1.02 Å."}, {"method": "r²SCAN+rVV10, roughly, in the small cell", "above_the_lowest_eV": 2.2, "net_spin_μB": 0, "structure": "One N lies 0.67 Å inwards from a site of S, with 1 H at 1.02 Å and 3 Pt at 2.16 Å. One H lies 1.68 Å inwards from a site of S, with 1 N at 1.02 Å."}], "run_times": ["r²SCAN+rVV10 single point in our DFT code (36 atoms): 13 s on 4 vCPUs (AMD EPYC).", "r²SCAN+rVV10 rough relaxations of the search, up to eight in turn, in our DFT code, 14 runs (37 atoms): 42 to 628 s each on 4 vCPUs (AMD EPYC 9755).", "relaxations with a learned potential, and not DFT (37 atoms): 7 s on one shared H100.", "r²SCAN+rVV10 single point in our DFT code, 3 runs (75 to 76 atoms): 23 to 53 s each on 16 vCPUs (AMD EPYC, AMD EPYC 9755).", "r²SCAN+rVV10 relaxation in our DFT code, 8 runs (76 atoms): 65 to 189 s each on 16 vCPUs (AMD EPYC 9755, Intel Xeon 6975P-C).", "HSE06 single point in our DFT code (75 atoms): 15 s on one H200.", "HSE06 relaxation in our DFT code, 3 runs (76 atoms): 11 to 15 s each on one H100.", "HSE06 search for a lower electronic state in our DFT code (76 atoms): 38 s on one H100.", "r²SCAN+rVV10 search for a lower electronic state in our DFT code (76 atoms): 234 s on 16 vCPUs (AMD EPYC 9755).", "screened hybrid single point in our DFT code (75 atoms): 20 s on one H200.", "screened hybrid single point with a search for a lower electronic state in our DFT code (76 atoms): 28 s on one H100.", "rev-vdW-DF2 single point in our DFT code (75 atoms): 38 s on 16 vCPUs (AMD EPYC).", "rev-vdW-DF2 relaxation with a search for a lower electronic state in our DFT code (76 atoms): 86 s on 16 vCPUs (AMD EPYC 9755).", "r²SCAN+rVV10 spin–orbit single point in our DFT code (75 atoms): 12 s on one H200.", "r²SCAN+rVV10 spin–orbit single point with a search for a lower electronic state in our DFT code (76 atoms): 14 s on one H100."]}